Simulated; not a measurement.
{"formula": "Bi2Te3", "space_group": "R-3m", "property": "the electronic and static permittivities, Born charges and optical vibrations at Γ", "method": {"name": "the dielectric response, starting from the crystal as relaxed in r²SCAN", "program": "our DFT code", "run_in": "r²SCAN", "as_run": ["Our DFT code calculated the response to a field and the vibrations at Γ by perturbation theory in r²SCAN, for the relaxed crystal."], "by_quantity": ["birefringence: r²SCAN, of the electrons alone, at long wavelengths; in size", "refractive index: r²SCAN, of the electrons alone, at long wavelengths"], "in_general": "Perturbation theory gives the electronic permittivity and, except in most magnets, the Born charges. Where it can't take the ground state's functional, another stands in. Harmonic vibrations give the ions' part. Against measurements, r²SCAN's electronic permittivity was typically 5% off (HSE06's 2%), at worst 31% high or 66% low, and the top frequency 3%. Across 120 crystals, r²SCAN's static permittivity was typically 4% off below 20, and 21% above. Our DFT code gives the electrons' response and force constants. A repeat uses VASP. Our own scripts take slopes where runs give only forces or Berry phases, impose symmetry and sum rules, find the modes, and apply Gonze and Lee's formulas."}, "notes": ["Our DFT code calculated the response to a field and the vibrations at Γ by perturbation theory in r²SCAN, for the relaxed crystal."], "caution": "Some of these results are doubtful; see the notes after them.", "values": {"electronic_permittivity": 20.47, "static_permittivity": 73.9, "refractive_index": 4.524, "birefringence": 1.301, "lowest_optical_vibration_at_Γ_in_cm⁻¹": 36, "highest_vibration_at_Γ_without_the_longitudinal_shift_in_cm⁻¹": 144, "highest_vibration_at_Γ_with_the_longitudinal_shift_in_cm⁻¹": 144}, "structure": {"cell": {"a": 4.417, "c": 32.441}, "sites": [["Bi", "6c", 0, 0, 0.3966], ["Te", "3a", 0, 0, 0], ["Te", "6c", 0, 0, 0.2175]], "relaxed_in": "r²SCAN", "starting_structure": "a measured one from the Crystallography Open Database"}, "notes_on_the_results": {"notes": ["Electronic permittivity ε∞, with the ions held: 24.17 in the plane of a and b and 13.07 along c, with a mean of 20.47. Well below the gap and above the vibrations, the mean gives a refractive index of 4.524, and the birefringence is 1.301, with the lower index for a field along c. In r²SCAN, whose gaps are usually too narrow, the least direct gap is only 0.90 eV, and spin–orbit coupling is left out, so the index and the figures that follow from it may be far off.", "Born charges in e, as means over directions: Bi +5.58 (principal values +2.36, +7.19 and +7.19), Te1 −4.83 (principal values −5.61, −5.61 and −3.26), Te2 −3.17 (principal values −4.38, −4.38 and −0.73).", "Static permittivity, with the ions free and the cell held: 103 in the plane of a and b and 15.8 along c, with a mean of 73.9. Of the 53.5 that the ions add to the mean, 51.6 comes from the vibration at 59 cm⁻¹ (kinetic energy 57% Te and 43% Bi). The polar vibrations' mean frequency, weighted by what each adds and taken over inverse squares, is 59 cm⁻¹.", "Optical vibrations at Γ, without the longitudinal shift, in cm⁻¹: 36 (×2), 58, 59* (×2), 102* (×2), 107 (×2), 109*, 135*, 144. Those marked * are infrared-active. The lowest one's kinetic energy is 72% Bi and 28% Te, and the highest one's 54% Te and 46% Bi. With the field that a long polar wave brings, the polar vibrations reach 142 cm⁻¹ at most, so the highest frequency is still the 144 of one that isn't polar."], "on_the_method": {"caveats": ["In r²SCAN, whose gaps are usually too narrow, the least direct gap is only 0.90 eV, and spin–orbit coupling is left out, so the index and the figures that follow from it may be far off."]}}, "run_times": {"this_calculation": ["Our DFT code, r²SCAN DFPT Γ-point phonons, permittivity and Born charges with their ground state (5 atoms, 121 k-points, 1,568-point non-uniform k-mesh for the field's response in a reduced basis): 11 min on 16 vCPUs (Intel Xeon)."]}}